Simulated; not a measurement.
{"property": "formation energy and charge levels of a defect in a 2D semiconductor or insulator", "host": "monolayer WSe₂ (2H) under 4% biaxial tension", "formula": "WSe2", "defect": "an interstitial of Se inside the layer", "symbol": "Se_i", "series": ["Interstitials in monolayer WSe₂ under 4% biaxial tension, with what is put in changing", "Se_i in monolayer WSe₂, with the biaxial strain changing"], "method": "Plane-wave PAW DFT in our DFT code, on a free-standing monolayer that repeats only in its plane, with no symmetry and no vibrations. r²SCAN+rVV10 made 105 rough relaxations in a cell of 48 sites at one k-point, from different sites, remade bonds, random moves and net spins, and from the lowest neutral shapes among 120 relaxations in the learned potential PET-MAD and in another. r²SCAN+rVV10 relaxed the lowest few at each charge in the main cell of 108 sites at Γ, and HSE06, which has no dispersion here, relaxed the lowest few of those, and each charge's shape at the next. r²SCAN+rVV10 also tried HSE06's lowest. rev-vdW-DF2 relaxed only r²SCAN+rVV10's lowest, or failing that HSE06's. Each of these three functionals has its own lattice, which is strained and held. Forces were brought under 0.025 eV/Å. The charges from −2 to +2 were tried. The screened hybrid is a single point on HSE06's structure. It is r²SCAN with a share of exact exchange that follows the sheet's calculated screening, from 6% at short range to 100% at long range. Spin–orbit coupling is only in the values that name it, which are single points with any moment along the normal. Each listed charge's lowest state in the main cell was tested by our DFT code's search for lower electronic states. A charged cell is corrected to a lone defect by our own form of the dielectric-slab correction (after Komsa and others, Phys. Rev. X 4, 031044), with r²SCAN+rVV10's static polarisabilities and the far atoms' potentials.", "lab_check_and_known_error": "This kind missed its lab check for levels, sites and ionisation energies, and passed it for the type of doping. The levels were measured by tunnelling in Mo and W dichalcogenides on substrates, while these sheets are free, and are themselves uncertain by 0.1 to 0.35 eV. With spin–orbit shifts added, HSE06's one-electron levels missed 21 measured depths by 0.30 eV on average (14% of the gap, against a mark of 10%), mostly by being shallower, and ordered 87% of clearly different pairs rightly. Its charge transition levels missed 12 by 0.29 eV (15%), the screened hybrid's by 0.27 (14%), and both ordered only 55% rightly. HSE06 had the measured type of doping in 24 of 26 cases, and the site, shape or spin in 10 of 14, some of them measured on thicker crystals, and two hosts' ionisation energies missed by 3% on average. Before doubtful measurements were set aside those were 25 of 29, 10 of 15 and, for three hosts, 6%. No formation energy was checked against a measurement. In r²SCAN+rVV10, and mostly in Mo and W dichalcogenides, a cell about twice as large moved formation energies and levels by 0.02 eV on average (under 1% of the mean energy or gap), though a shallow carrier's can move by 0.2. In that functional VASP repeated 49 formation energies to 0.02 eV on average (0.7% of their mean size), and 99 levels to under 0.01 eV (0.3% of the gap). In 59 cases from across this kind, a search with three times the starts found an HSE06 state that was over 0.1 eV lower (4% of a typical gap) at 10 of 195 charges, by up to 0.85 eV, though at none in a Mo or W dichalcogenide.", "definitions": "A defect counts as named while its guests stay near their sites and no other atom leaves its own by most of a bond. Other defects of the same atoms, such as swaps, weren't searched in full. Charge transition levels are thermodynamic, between the lowest shapes and spins found at each charge, and include the weakly screened energy of charging a sheet in vacuum. Of the band gaps, only the screened hybrid's and G₀W₀'s have that energy too, so a level just beyond another method's edge (a negative depth) can be inside a free sheet's gap. The screened hybrid's depths can be a few tenths of an eV too large, as its gap is mostly wider than G₀W₀'s and lacks spin–orbit coupling. A substrate or a dielectric would narrow the gap, and make donors and acceptors shallower. A carrier spreads over the cell if its mean weight on the outer half of the atoms is over 60% of that on all. A charge that is only such a carrier isn't counted, and a method that doesn't hold a charge has no value for its levels. A defect that is positive at mid-gap acts as a donor, and one that is negative as an acceptor, while a neutral one may still be a deep trap. There two charges are given where a level lies within 0.1 eV, and a neutral defect's spread carrier counts as given up. The screening length is 2π times the in-plane polarisability. One-electron levels are Kohn–Sham eigenvalues above that method's valence band, aligned by the far atoms with no charge correction. They're among the ten bands on either side of the last filled one, less those that spread over the cell. Without spin or spin–orbit coupling each holds two electrons. HSE06's solid reservoirs have r²SCAN+rVV10's cells, which are scaled to its own minimum unless they hold layers, chains or molecules. In a limit that is rich in one of the host's elements, the monolayer sets the other's, and no further compound is considered. A method in which the monolayer is unstable against its elements has no such limits. Heights count from the bent sheet, and nearest atoms are in Å from the defect's middle, with z along the normal. Moments are Hirshfeld's. A small v is a vacancy.", "notes": ["In HSE06 and r²SCAN+rVV10 neutral Se_i is metastable, since the same atoms are lower as another defect, which is described at the end. No barrier between them was calculated, and no other neutral value is of that form.", "Se_i(0) has opposed moments in HSE06, which favours them, so it may be a broken-symmetry stand-in for the true spin state. Its largest moment is 0.7 μB there, and 0.6 in r²SCAN+rVV10.", "Se_i(-1) has opposed moments in HSE06, which favours them, so it may be a broken-symmetry stand-in for the true spin state. Its largest moment is 0.7 μB there, and 0.6 in r²SCAN+rVV10.", "In HSE06 the level to the charge -2 lies well inside the conduction band, and isn't listed.", "In the screened hybrid the charge -1 is stable over less than 0.15 eV, which is within the method's error."], "host_values": {"lattice_constants_Å": {"HSE06": [3.419], "r²SCAN+rVV10": [3.431], "rev-vdW-DF2": [3.437]}, "bonds_in_HSE06_Å": {"W–Se": [2.55]}, "band_gap_eV": {"HSE06": 1.49, "screened hybrid": 1.95, "r²SCAN+rVV10": 1.12, "rev-vdW-DF2": 1.09, "r²SCAN+rVV10 with spin–orbit coupling": 0.96}, "valence_band_from_the_vacuum_eV": {"HSE06": -5.59, "screened hybrid": -5.85, "r²SCAN+rVV10": -5.4, "rev-vdW-DF2": -5.42, "r²SCAN+rVV10 with spin–orbit coupling": -5.26}, "static_screening_length_in_r²SCAN+rVV10_Å": 47.7, "formation_energy_eV_per_formula_unit": {"HSE06": -1.8, "r²SCAN+rVV10": -1.48, "rev-vdW-DF2": -1.35}}, "formation_energy_when_neutral_eV": {"caution": "Some of these results are doubtful; see the notes after them.", "from solid Se (P3_121)": {"HSE06": 3.86, "r²SCAN+rVV10": 3.88, "rev-vdW-DF2": 3.76}, "W-rich": {"HSE06": 4.76, "r²SCAN+rVV10": 4.62, "rev-vdW-DF2": 4.43}, "Se-rich": {"HSE06": 3.86, "r²SCAN+rVV10": 3.88, "rev-vdW-DF2": 3.76}, "notes_on_the_results": {"caution": ["At the charge 0 the same atoms were 2.5 eV lower as another defect, in HSE06, which isn't counted."]}}, "energy_released_as_the_free_neutral_atom_joins_the_sheet_eV": {"HSE06": -1.49, "r²SCAN+rVV10": -1.18, "rev-vdW-DF2": -0.94}, "charge_with_the_Fermi_level_at_mid_gap": {"HSE06": "0", "screened hybrid": "0", "r²SCAN+rVV10": "0", "rev-vdW-DF2": "0"}, "charges_stable_within_the_gap": {"HSE06": [1, 0], "screened hybrid": [1, 0, -1]}, "charge_transition_levels": [{"transition": "(+2/+1)", "from_the_vacuum_eV": {"HSE06": -5.87, "screened hybrid": -5.87, "r²SCAN+rVV10": -5.9, "rev-vdW-DF2": -5.92, "r²SCAN+rVV10 with spin–orbit coupling": -5.85}, "above_the_valence_band_eV": {"HSE06": -0.27, "screened hybrid": -0.03, "r²SCAN+rVV10": -0.5, "rev-vdW-DF2": -0.5, "r²SCAN+rVV10 with spin–orbit coupling": -0.59}, "below_the_conduction_band_eV": {"HSE06": 1.76, "screened hybrid": 1.98, "r²SCAN+rVV10": 1.62, "rev-vdW-DF2": 1.59, "r²SCAN+rVV10 with spin–orbit coupling": 1.55}}, {"transition": "(+1/0)", "caution": "Some of these results are doubtful; see the notes after them.", "from_the_vacuum_eV": {"HSE06": -5.16, "screened hybrid": -5.14, "r²SCAN+rVV10": -5.11, "rev-vdW-DF2": -5.1, "r²SCAN+rVV10 with spin–orbit coupling": -5.07}, "above_the_valence_band_eV": {"HSE06": 0.43, "screened hybrid": 0.71, "r²SCAN+rVV10": 0.29, "rev-vdW-DF2": 0.32, "r²SCAN+rVV10 with spin–orbit coupling": 0.19}, "below_the_conduction_band_eV": {"HSE06": 1.06, "screened hybrid": 1.25, "r²SCAN+rVV10": 0.82, "rev-vdW-DF2": 0.77, "r²SCAN+rVV10 with spin–orbit coupling": 0.77}, "notes_on_the_results": {"caution": ["At the charge 0 the same atoms were 2.5 eV lower as another defect, in HSE06, which isn't counted."]}}, {"transition": "(0/-1)", "caution": "Some of these results are doubtful; see the notes after them.", "from_the_vacuum_eV": {"HSE06": -4.01, "screened hybrid": -4.02, "r²SCAN+rVV10": -4.08}, "above_the_valence_band_eV": {"HSE06": 1.58, "screened hybrid": 1.83, "r²SCAN+rVV10": 1.33}, "below_the_conduction_band_eV": {"HSE06": -0.09, "screened hybrid": 0.12, "r²SCAN+rVV10": -0.21}, "notes_on_the_results": {"caution": ["The defect overlaps its images, so this value depends on the cell's size. In r²SCAN+rVV10 it moves by +0.14 eV from Γ to the zone's boundary. At the charge 0 the same atoms were 2.5 eV lower as another defect, in HSE06, which isn't counted."]}}], "agreement_of_the_methods": "HSE06, r²SCAN+rVV10 and rev-vdW-DF2 agree on the sign of the formation energy from the elements, and span 0.12 eV, or 3% of the largest. HSE06, screened hybrid, r²SCAN+rVV10 and rev-vdW-DF2 agree on its charge at mid-gap. From the vacuum, the 4 functionals' (+2/+1) levels span 0.05 eV, or 3% of HSE06's gap. From the vacuum, the 4 functionals' (+1/0) levels span 0.06 eV, or 4% of HSE06's gap. From the vacuum, the 3 functionals' (0/-1) levels span 0.07 eV, or 5% of HSE06's gap.", "states": [{"charge": 2, "method": "HSE06", "net_spin_μB": 0, "structure": "One W lies in the sheet's middle plane, in a hollow, with 7 Se at 2.56 (×4), 2.67 and 2.71 (×2) Å and 2 W at 2.61 Å. One Se lies 1.10 Å sideways from a site of W, with 2 Se at 2.45 Å and 3 W at 2.55 (×2) and 2.67 Å. From it, that site's other neighbours are 4 Se at 3.37 Å.", "Bader_charges_e": ["W +1.10", "Se -0.25"], "one_electron_levels_in_the_gap_eV": {"HSE06": ["0.85: empty, 66% on W, 34% on Se", "1.28: empty, 76% on W, 24% on Se"], "r²SCAN+rVV10 with spin–orbit coupling": ["0.39 (×2): empty", "0.76 (×2): empty"]}, "charge_correction_eV": 2.73, "nearest_atoms": ["W -1.16 0.67 0.00", "Se 1.16 -0.67 0.00", "Se 2.38 -1.37 2.00", "Se 2.38 -1.37 -2.01", "W 3.68 -0.27 0.00", "W 2.07 -3.05 0.00", "Se -1.75 -1.22 1.63", "Se -1.75 -1.22 -1.63", "Se 0.19 2.12 1.63", "Se 0.19 2.12 -1.63", "W -3.55 -0.35 0.00", "W -1.47 3.25 0.00", "Se -3.07 1.77 -1.56", "Se -3.07 1.77 1.56", "W 1.94 3.05 0.00", "W -1.67 -3.20 0.00", "Se 3.58 1.86 -1.57", "Se 3.58 1.86 1.57", "Se 0.18 -4.03 1.57", "Se 0.18 -4.03 -1.57"], "next_states_found": [{"higher_by_eV": {"HSE06": 0.27}, "net_spin_μB": 0, "structure": "One W lies in the sheet's middle plane, in a hollow, with 7 Se at 2.55 (×2), 2.60, 2.62 (×2) and 2.69 (×2) Å and 3 W at 2.58, 2.61 and 3.86 Å. One Se lies 1.29 Å sideways from a site of W, with 4 Se at 2.58 (×2) and 2.82 (×2) Å and 3 W at 2.59 (×2) and 2.63 Å. From it, that site's other neighbours are 2 Se at 3.85 Å."}]}, {"charge": 1, "method": "HSE06", "net_spin_μB": 1, "structure": "One W lies in the sheet's middle plane, in a hollow, with 7 Se at 2.56 (×4), 2.67 and 2.71 (×2) Å and 2 W at 2.60 Å. One Se lies 1.10 Å sideways from a site of W, with 2 Se at 2.47 Å and 3 W at 2.56 (×2) and 2.67 Å. From it, that site's other neighbours are 4 Se at 3.38 Å.", "largest_moments_μB": ["W 0.62", "W 0.08", "W 0.06"], "Bader_charges_e": ["W +1.11", "Se -0.25"], "one_electron_levels_in_the_gap_eV": {"HSE06": ["0.44: up, filled, 65% on W, 35% on Se", "1.12: up, empty, 73% on W, 27% on Se", "1.06: down, empty, 68% on W, 32% on Se"], "r²SCAN+rVV10 with spin–orbit coupling": ["0.31: filled", "0.63: empty", "0.67: empty"]}, "charge_correction_eV": 0.69, "nearest_atoms": ["W -1.16 0.66 0.00", "Se 1.16 -0.66 0.00", "Se 2.38 -1.41 2.01", "Se 2.38 -1.41 -2.01", "Se 0.17 2.13 1.62", "Se 0.17 2.13 -1.62", "W 3.69 -0.32 0.00", "W 2.06 -3.06 0.00", "Se -1.75 -1.23 1.62", "Se -1.75 -1.23 -1.62", "W -3.55 -0.35 0.00", "W -1.48 3.25 0.00", "Se -3.08 1.77 1.56", "Se -3.08 1.77 -1.56", "W -1.67 -3.21 0.00", "W 1.92 3.06 0.00", "Se 3.56 1.80 1.56", "Se 3.56 1.80 -1.56", "Se 0.18 -4.04 1.58", "Se 0.18 -4.04 -1.58"], "next_states_found": [{"higher_by_eV": {"HSE06": 0.17}, "net_spin_μB": 1, "structure": "One W lies in the sheet's middle plane, in a hollow, with 7 Se at 2.55 (×2), 2.61 (×2), 2.65 and 2.70 (×2) Å and 3 W at 2.59, 2.61 and 3.84 Å. One Se lies 1.39 Å sideways from a site of W, with 3 W at 2.52, 2.59 and 2.65 Å and 4 Se at 2.61, 2.63 and 2.83 (×2) Å. From it, that site's other neighbours are 2 Se at 3.91 Å."}]}, {"charge": 0, "method": "HSE06", "net_spin_μB": 0, "structure": "One W lies in the sheet's middle plane, in a hollow, with 7 Se at 2.56 (×4), 2.66 and 2.72 (×2) Å and 2 W at 2.61 Å. One Se lies 1.11 Å sideways from a site of W, with 2 Se at 2.49 Å and 3 W at 2.57 (×2) and 2.66 Å. From it, that site's other neighbours are 4 Se at 3.38 Å.", "largest_moments_μB": ["W 0.69", "W -0.69"], "Bader_charges_e": ["W +1.12", "Se -0.24"], "one_electron_levels_in_the_gap_eV": {"HSE06": ["0.46: up, filled, 65% on W, 35% on Se", "0.46: down, filled, 65% on W, 35% on Se"], "r²SCAN+rVV10 with spin–orbit coupling": ["0.40 (×2): filled"]}, "nearest_atoms": ["W -1.15 0.67 0.00", "Se 1.15 -0.67 0.00", "Se 2.41 -1.39 2.02", "Se 2.41 -1.39 -2.02", "Se -1.76 -1.22 1.62", "Se -1.76 -1.22 -1.62", "Se 0.17 2.14 1.62", "Se 0.17 2.14 -1.62", "W 3.70 -0.30 0.00", "W 2.11 -3.05 0.00", "W -1.48 3.25 0.00", "W -3.56 -0.35 0.00", "Se -3.09 1.78 1.55", "Se -3.09 1.78 -1.55", "W 1.92 3.08 0.00", "W -1.71 -3.21 0.00", "Se 3.56 1.81 1.55", "Se 3.56 1.81 -1.55", "Se 0.21 -3.99 1.55", "Se 0.21 -3.99 -1.55"], "next_states_found": [{"higher_by_eV": {"HSE06": 0.06}, "net_spin_μB": 2, "structure": "One W lies in the sheet's middle plane, in a hollow, with 7 Se at 2.56 (×4), 2.66 and 2.72 (×2) Å and 2 W at 2.61 Å. One Se lies 1.12 Å sideways from a site of W, with 2 Se at 2.48 Å and 3 W at 2.57 (×2) and 2.66 Å. From it, that site's other neighbours are 4 Se at 3.38 Å."}]}, {"charge": -1, "method": "HSE06", "net_spin_μB": 1, "structure": "One W lies in the sheet's middle plane, in a hollow, with 7 Se at 2.56 (×4), 2.65 and 2.69 (×2) Å and 2 W at 2.63 Å. One Se lies 1.10 Å sideways from a site of W, with 2 Se at 2.49 Å and 3 W at 2.57 (×2) and 2.65 Å. From it, that site's other neighbours are 4 Se at 3.38 Å.", "largest_moments_μB": ["W 0.71", "W -0.70", "W 0.50", "W 0.14", "W 0.07", "W 0.06", "W 0.05"], "Bader_charges_e": ["W +1.10", "Se -0.24"], "one_electron_levels_in_the_gap_eV": {"HSE06": ["0.46: up, filled, 65% on W, 35% on Se", "1.04: up, filled, 80% on W, 20% on Se", "0.49: down, filled, 65% on W, 35% on Se"]}, "charge_correction_eV": 0.65, "nearest_atoms": ["W -1.15 0.66 0.00", "Se 1.15 -0.66 0.00", "Se 2.41 -1.39 2.02", "Se 2.41 -1.39 -2.02", "Se -1.77 -1.23 -1.61", "Se -1.77 -1.23 1.61", "Se 0.18 2.14 1.60", "Se 0.18 2.14 -1.61", "W 2.11 -3.05 0.00", "W 3.70 -0.31 0.00", "W -3.58 -0.36 0.00", "W -1.47 3.28 0.00", "Se -3.06 1.76 1.55", "Se -3.06 1.77 -1.55", "W -1.72 -3.22 0.00", "W 1.94 3.09 0.00", "Se 3.57 1.81 1.55", "Se 3.57 1.81 -1.55", "Se 0.22 -3.99 1.55", "Se 0.22 -3.99 -1.55"], "next_states_found": [{"higher_by_eV": {"HSE06": 0.15}, "net_spin_μB": 1, "structure": "One W lies 1.37 Å sideways from a site of W, with 7 Se at 2.48, 2.57 (×4), 2.91 and 2.93 Å and 4 W at 2.67 (×2) and 3.84 (×2) Å. From it, that site's other neighbours are 2 Se at 4.48 Å. One Se lies 1.11 Å sideways from a site of W, with 3 W at 2.48 and 2.57 (×2) Å and 2 Se at 2.53 Å. Its moments are opposed (a broken-symmetry state), so this isn't a true gap between multiplets."}]}], "lowest_neutral_shapes_of_the_search": [{"method": "r²SCAN+rVV10, roughly, in the small cell", "above_the_lowest_eV": 0.0, "net_spin_μB": 0, "structure": "One W lies in the sheet's middle plane, in a hollow, with 7 Se at 2.57 (×4), 2.61 and 2.73 (×2) Å and 4 W at 2.59 (×2) and 3.88 (×2) Å. One Se lies 1.04 Å sideways from a site of W, with 2 Se at 2.50 Å and 3 W at 2.58 (×2) and 2.61 Å. From it, that site's other neighbours are 4 Se at 3.31 (×2) and 3.33 (×2) Å."}, {"method": "r²SCAN+rVV10, roughly, in the small cell", "above_the_lowest_eV": 0.44, "net_spin_μB": 0, "structure": "One W lies in the sheet's middle plane, in a hollow, with 7 Se at 2.54 (×2), 2.60 (×2), 2.62 and 2.73 (×2) Å and 3 W at 2.57, 2.59 and 3.81 Å. One Se lies 1.39 Å sideways from a site of W, with 3 W at 2.49, 2.59 and 2.62 Å and 4 Se at 2.57, 2.61 and 2.83 (×2) Å. From it, that site's other neighbours are 2 Se at 3.84 Å."}, {"method": "r²SCAN+rVV10, roughly, in the small cell", "above_the_lowest_eV": 0.8, "net_spin_μB": 0, "structure": "One Se lies 0.99 Å from the sheet's middle plane, in a hollow, with 3 W at 2.45 Å and 3 Se at 2.57 Å. The sheet bends by 0.2 Å across the cell."}, {"method": "r²SCAN+rVV10, roughly, in the small cell", "above_the_lowest_eV": 2.27, "net_spin_μB": 0, "structure": "One W lies 1.27 Å along the normal from a site of W, with 4 Se at 2.21 and 2.40 (×3) Å and 6 W at 3.78 (×5) and 3.80 Å. From it, that site's other neighbours are 3 Se at 3.87 Å. One Se lies 0.94 Å along the normal from a site of W, with 1 W at 2.21 Å and 3 Se at 2.55 (×2) and 2.57 Å."}], "the_same_neutral_atoms_as_another_defect": {"lower_by_eV": {"HSE06": 2.49, "r²SCAN+rVV10": 2.5}, "method": "HSE06", "net_spin_μB": 0, "structure": "One Se lies 2.15 Å beyond the sheet's outer plane of atoms, in line with a site of Se along the normal, with 1 Se at 2.24 Å."}, "run_times": ["r²SCAN+rVV10 single point in our DFT code (48 atoms): 34 s on 4 vCPUs (Intel Xeon).", "r²SCAN+rVV10 rough relaxations of the search, up to eight in turn, in our DFT code, 19 runs (49 atoms): 87 to 2,261 s each on 4 vCPUs (AMD EPYC, Intel Xeon).", "relaxations with a learned potential, and not DFT (49 atoms): 11 s on one shared H100.", "relaxations with the learned potential PET-MAD, and not DFT (49 atoms): 103 s on 16 vCPUs (AMD EPYC).", "r²SCAN+rVV10 single point in our DFT code, 6 runs (108 to 109 atoms): 76 to 239 s each on 16 vCPUs (AMD EPYC, Intel Xeon, Intel Xeon 6975P-C).", "r²SCAN+rVV10 relaxation in our DFT code, 13 runs (109 atoms): 90 to 569 s each on 16 vCPUs (AMD EPYC, Intel Xeon).", "HSE06 single point in our DFT code (108 atoms): 291 s on 16 vCPUs (AMD EPYC 9755).", "HSE06 relaxation in our DFT code, 6 runs (109 atoms): 18 to 29 s each on one H100.", "HSE06 relaxation in our DFT code, 7 runs (109 atoms): 240 to 2,775 s each on 16 vCPUs (AMD EPYC, Intel Xeon).", "r²SCAN+rVV10 search for a lower electronic state in our DFT code, 6 runs (109 atoms): 241 to 1,270 s each on 16 vCPUs (AMD EPYC, Intel Xeon).", "HSE06 search for a lower electronic state in our DFT code, 6 runs (109 atoms): 44 to 124 s each on one H100.", "screened hybrid single point in our DFT code (108 atoms): 25 s on one H100.", "screened hybrid single point with a search for a lower electronic state in our DFT code, 5 runs (109 atoms): 54 to 150 s each on one H100.", "rev-vdW-DF2 single point in our DFT code (108 atoms): 64 s on 16 vCPUs (Intel Xeon).", "rev-vdW-DF2 relaxation with a search for a lower electronic state in our DFT code, 5 runs (109 atoms): 101 to 618 s each on 16 vCPUs (AMD EPYC, Intel Xeon).", "r²SCAN+rVV10 spin–orbit single point in our DFT code (108 atoms): 15 s on one H100.", "r²SCAN+rVV10 spin–orbit single point with a search for a lower electronic state in our DFT code, 4 runs (109 atoms): 22 to 51 s each on one H100."]}